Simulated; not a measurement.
{"formula": "SrHo2O4", "space_group": "Pnma", "property": "orbital make-up of the electronic states", "method": {"name": "r²SCAN, with Löwdin's projections of the states", "program": "our DFT code", "known_error": "In our tests on 61 crystals, our DFT code and VASP agreed within 0.05 eV on a centre and 1 point on a share nine times in ten, but another choice of orbitals often changes a share by 10 to 60% of itself, and typically moves a centre by 0.1 eV, or by 0.3 for an early metal's d and 0.7 for a metal's p."}, "notes": ["Our DFT code projects the states on free atoms' orbitals, made orthogonal by Löwdin's method, and our own script averages over energy, so counts and shares are approximate.", "A shell's centre is the mean energy of the middle 80% of its filled states, over all its element's atoms, and its marks are the means around their 10% and 90% points. Its count includes its share of the bonds, so a formally empty shell has one too.", "What a shell has below the lowest energy that is counted, as in the 2s bands of N, O and F, is left out, so its count can be short.", "Energies are from the valence-band top, and states are counted down to −12 eV. A shell may have gaps between its marks, so its centre is a mean and needn't be a level. Weight in a distant band can pull a mark far out, and the centre too.", "The shares of the highest filled and the lowest empty state are means over any states that are degenerate with them. Those within 0.3 eV can differ, since a flatter band nearby can outweigh that state.", "The rest of the states lies in shells that aren't named, such as most elements' outer s, or in no orbital, as between the atoms. Most metals' empty p shells aren't projected on, so their neighbours' counts and shares take in part of that weight.", "The empty d shell of Sr is projected on for the shares, and not for the counts.", "The d shells of Sr and Ho are wide enough to take in part of the neighbours' states, so their weight in the filled states can be too high.", "The remaining notes are on the crystal's structure and ground state.", "Ho is calculated as trivalent, with its 4f electrons held in the core, so their moment and levels are left out. Its PAW file is pslibrary's, regenerated with an added f projector that was set by agreement with VASP.", "The gap in r²SCAN is usually too narrow, but the 4f levels that are left out, above all Pr's and Tb's, can really lie inside a wide gap, and make the real one narrower still."], "structure": {"cell": {"a": 10.026, "b": 3.387, "c": 11.854}, "sites": [["Sr", "4c", 0.2474, 0.25, 0.1499], ["Ho", "4c", 0.0768, 0.25, 0.3881], ["Ho", "4c", 0.0771, 0.25, 0.8898], ["O", "4c", 0.0743, 0.25, 0.5773], ["O", "4c", 0.2887, 0.25, 0.8264], ["O", "4c", 0.3751, 0.25, 0.5198], ["O", "4c", 0.4847, 0.25, 0.2835]], "relaxed_in": "r²SCAN", "starting_structure": "a calculated one from the Materials Project"}, "values": {"filled_shells": {"Ho 5d": {"electrons_per_atom": 1.3, "centre_eV": -2.06, "lower_mark_eV": -2.9, "upper_mark_eV": -1.0}, "O 2p": {"electrons_per_atom": 5.0, "centre_eV": -1.44, "lower_mark_eV": -2.6, "upper_mark_eV": -0.4}}, "shares_within_0.3_eV_of_the_valence_band_top_percent": {"O 2p": 94, "Ho 5d": 2, "Sr 4d": 1, "the rest": 3}, "shares_within_0.3_eV_of_the_conduction_band_bottom_percent": {"Ho 5d": 47, "Sr 4d": 41, "O 2p": 9, "the rest": 4}, "shares_of_the_highest_filled_state_percent": {"O 2p": 97, "Ho 5d": 1, "the rest": 2}, "shares_of_the_lowest_empty_state_percent": {"Ho 5d": 46, "Sr 4d": 42, "O 2p": 8, "the rest": 4}}, "ground_state": {"method": "r²SCAN", "program": "our DFT code", "energy_above_hull_meV_per_atom": 0, "magnetic_order_without_4f_moments": "none"}, "run_times": {"this_property": ["Our DFT code, r²SCAN single point with density of states, 2 runs (28 atoms, 72 k-points, 480-point k-mesh for the density of states): 52 to 66 s each on 16 vCPUs (AMD EPYC).", "Of these, the runs added for the analysis of the shells (methods run: r²SCAN) used 14 vCPU-minutes.", "Of these, the runs added for the analysis of the band edges (methods run: r²SCAN) used 18 vCPU-minutes.", "A calculation may also rest on runs that weren't added for it."]}}